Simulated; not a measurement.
{"formula": "V3Ge", "space_group": "Pm-3n", "property": "formation and cohesive energy", "units": {"formation energy": "eV per atom", "cohesive energy": "eV per atom"}, "notes": ["The measured volume is a single paper's, mostly at room temperature, and other papers' can differ from it by 1 or 2%.", "These energies are for 0 K, without zero-point motion, and without spin–orbit coupling unless their method names it.", "The starting structure is a measured one from the Crystallography Open Database, with 8 atoms in the primitive cell.", "Each ground state has the lowest of a few collinear magnetic orders, which needn't be the real crystal's.", "A method without structure_from relaxed the crystal itself. Its time sums all of its runs on this crystal, with any search of magnetic orders. A method with structure_from starts from that ground state, whose runs its time leaves out, and so does one with relaxed_again_from, which then relaxes the crystal by its own method. Runs on elements and free atoms, which many crystals share, are mostly left out too. Machines differ, so like runs' times can differ severalfold. K-points are counted before symmetry."], "calculated": {"learned potentials": [{"method": "MACE-MPA-0 (a learned potential that was trained on PBE), at its own relaxed structure and not DFT's", "program": "UPET 0.3.1; MACE 0.3.16; ASE 3.30", "values": {"formation energy": -0.327}, "vCPU_hours": 0.25, "longest_run": "The learned potentials MACE-MPA-0, PET-MAD, PET-OMat and PET-OMATPES, relaxation in each (16 atoms): 28 s on 4 vCPUs (AMD EPYC)", "time_is_shared_with": ["PET-OMATPES", "PET-OMat"]}, {"method": "PET-OMat (a learned potential that was trained on PBE), at its own relaxed structure and not DFT's", "program": "UPET 0.3.1; MACE 0.3.16; ASE 3.30", "values": {"formation energy": -0.331}, "vCPU_hours": 0.25, "longest_run": "The learned potentials MACE-MPA-0, PET-MAD, PET-OMat and PET-OMATPES, relaxation in each (16 atoms): 28 s on 4 vCPUs (AMD EPYC)", "time_is_shared_with": ["PET-OMATPES", "MACE-MPA-0"]}, {"method": "PET-OMATPES (a learned potential that was trained on r²SCAN), at its own relaxed structure and not DFT's", "program": "UPET 0.3.1; MACE 0.3.16; ASE 3.30", "values": {"formation energy": -0.374}, "vCPU_hours": 0.25, "longest_run": "The learned potentials MACE-MPA-0, PET-MAD, PET-OMat and PET-OMATPES, relaxation in each (16 atoms): 28 s on 4 vCPUs (AMD EPYC)", "time_is_shared_with": ["PET-OMat", "MACE-MPA-0"]}], "the local density approximation": [{"method": "LDA", "program": "our DFT code", "notes": ["Its PAW files were made for PBE, and in tests two programs' LDA formation energies typically differed by 0.01 eV per atom, and by 0.02 in oxides."], "values": {"formation energy": -0.389}, "volume_above_measured_percent": -7.1, "magnetic_order": "none", "vCPU_hours": 0.51, "longest_run": "Our DFT code, LDA single point (16 atoms, 250 k-points, spin-polarised, light settings): 2.7 min on 4 vCPUs (Intel Xeon)"}], "GGAs": [{"method": "AM05", "program": "VASP 6.6.1", "values": {"formation energy": -0.398}, "volume_above_measured_percent": -4.7, "magnetic_order": "none"}, {"method": "BLYP", "program": "our DFT code", "values": {"formation energy": -0.203}, "volume_above_measured_percent": 2.9, "magnetic_order": "none", "vCPU_hours": 0.51, "longest_run": "Our DFT code, BLYP single point (16 atoms, 250 k-points, spin-polarised, light settings): 1.9 min on 4 vCPUs (Intel Xeon)"}, {"method": "PBE", "program": "VASP 6.6.1", "values": {"formation energy": -0.333}, "volume_above_measured_percent": -0.7, "magnetic_order": "none"}, {"method": "PBE", "program": "our DFT code", "values": {"formation energy": -0.334}, "volume_above_measured_percent": -0.8, "magnetic_order": "none", "vCPU_hours": 0.6, "longest_run": "Our DFT code, PBE single point (16 atoms, 250 k-points, spin-polarised, light settings): 94 s on 4 vCPUs (Intel Xeon)"}, {"method": "PBEsol", "program": "our DFT code", "values": {"formation energy": -0.386}, "volume_above_measured_percent": -4.4, "magnetic_order": "none", "vCPU_hours": 0.6, "longest_run": "Our DFT code, PBEsol single point (16 atoms, 250 k-points, spin-polarised, light settings): 3.1 min on 4 vCPUs (Intel Xeon)"}, {"method": "PBEsol", "program": "VASP 6.6.1", "values": {"formation energy": -0.385}, "volume_above_measured_percent": -4.4, "magnetic_order": "none"}, {"method": "revPBE", "program": "our DFT code", "values": {"formation energy": -0.322}, "volume_above_measured_percent": 0.9, "magnetic_order": "none", "vCPU_hours": 0.55, "longest_run": "Our DFT code, revPBE single point (16 atoms, 250 k-points, spin-polarised, light settings): 1.8 min on 4 vCPUs (Intel Xeon)"}, {"method": "RPBE", "program": "our DFT code", "values": {"formation energy": -0.317}, "volume_above_measured_percent": 1.5, "magnetic_order": "none", "vCPU_hours": 0.54, "longest_run": "Our DFT code, RPBE single point (16 atoms, 250 k-points, spin-polarised, light settings): 98 s on 4 vCPUs (Intel Xeon)"}], "GGAs with dispersion forces": [{"method": "BEEF-vdW", "program": "VASP 6.6.1", "values": {"formation energy": -0.314}, "volume_above_measured_percent": -0.6, "magnetic_order": "none"}, {"method": "optB86b-vdW", "program": "VASP 6.6.1", "values": {"formation energy": -0.353}, "volume_above_measured_percent": -3.0, "magnetic_order": "none"}, {"method": "optB88-vdW", "program": "VASP 6.6.1", "values": {"formation energy": -0.307}, "volume_above_measured_percent": -1.5, "magnetic_order": "none"}, {"method": "PBE+D3", "program": "our DFT code", "values": {"formation energy": -0.382}, "volume_above_measured_percent": -4.8, "magnetic_order": "none", "vCPU_hours": 0.92, "longest_run": "Our DFT code, PBE+D3 single point (16 atoms, 250 k-points, spin-polarised, light settings): 3.8 min on 4 vCPUs (Intel Xeon)"}, {"method": "rev-vdW-DF2", "program": "VASP 6.6.1", "values": {"formation energy": -0.341}, "volume_above_measured_percent": -2.7, "magnetic_order": "none"}, {"method": "revPBE+D3", "program": "our DFT code", "values": {"formation energy": -0.414}, "volume_above_measured_percent": -6.9, "magnetic_order": "none", "vCPU_hours": 0.83, "longest_run": "Our DFT code, revPBE+D3 single point (16 atoms, 250 k-points, spin-polarised, light settings): 2.9 min on 4 vCPUs (Intel Xeon)"}, {"method": "rVV10", "program": "VASP 6.6.1", "values": {"formation energy": -0.271}, "volume_above_measured_percent": 0.4, "magnetic_order": "none"}, {"method": "vdW-DF-cx", "program": "VASP 6.6.1", "values": {"formation energy": -0.379}, "volume_above_measured_percent": -4.1, "magnetic_order": "none"}, {"method": "vdW-DF2", "program": "VASP 6.6.1", "values": {"formation energy": -0.147}, "volume_above_measured_percent": 4.7, "magnetic_order": "none"}, {"method": "vdW-DF3-opt2", "program": "VASP 6.6.1", "values": {"formation energy": -0.343}, "volume_above_measured_percent": -3.1, "magnetic_order": "none"}, {"method": "BEEF-vdW, with its ensemble's spread", "program": "VASP 6.6.1", "relaxed_again_from": "r²SCAN", "uncertainty_of_the_calculation": {"formation energy": 0.1}, "values": {"formation energy": -0.314}}], "meta-GGAs": [{"method": "LAK", "program": "VASP 6.6.1", "values": {"formation energy": -0.336}, "volume_above_measured_percent": 5.4, "magnetic_order": "antiferromagnetic", "notes_on_the_results": {"notes": ["Its formation energy is from bcc V (space group Im-3m, antiferromagnetic in LAK, unlike the real metal) and Ge (space group Fd-3m)."]}}, {"method": "MS2", "program": "VASP 6.6.1", "notes": ["In our tests on magnetic metals, MS2's runs in VASP on one structure settled in states up to 0.17 eV per atom apart."], "values": {"formation energy": -0.406}, "volume_above_measured_percent": -3.5, "magnetic_order": "ferromagnetic, undecided"}, {"method": "revTPSS", "program": "VASP 6.6.1", "notes": ["In our tests this functional took one or more elements, which it isn't run on, to energies that seem too low by over 0.1 eV per atom. A compound could do the same."], "values": {"formation energy": -0.425}, "volume_above_measured_percent": -3.8, "magnetic_order": "none"}, {"method": "r²SCAN", "program": "our DFT code", "values": {"formation energy": -0.384, "cohesive energy": 4.86}, "volume_above_measured_percent": -2.5, "magnetic_order": "ferromagnetic, undecided", "vCPU_hours": 1.6, "longest_run": "Our DFT code, r²SCAN single point (8 atoms, 500 k-points, spin-polarised, light settings): 3.6 min on 4 vCPUs (Intel Xeon)"}, {"method": "r²SCAN", "program": "VASP 6.6.1", "values": {"formation energy": -0.388, "cohesive energy": 4.84}, "volume_above_measured_percent": -2.5, "magnetic_order": "ferromagnetic, undecided"}, {"method": "r²SCAN", "program": "ABINIT 10.8.3", "values": {"formation energy": -0.376}, "volume_above_measured_percent": -1.8, "magnetic_order": "ferromagnetic, undecided"}, {"method": "r²SCAN+D3", "program": "our DFT code", "values": {"formation energy": -0.407}, "volume_above_measured_percent": -4.2, "magnetic_order": "ferromagnetic, undecided", "vCPU_hours": 2.0, "longest_run": "Our DFT code, r²SCAN+D3 single point (8 atoms, 500 k-points, spin-polarised, light settings): 5.3 min on 4 vCPUs (Intel Xeon)"}, {"method": "r²SCAN+D4", "program": "our DFT code", "values": {"formation energy": -0.401}, "volume_above_measured_percent": -3.1, "magnetic_order": "ferromagnetic, undecided", "vCPU_hours": 1.9, "longest_run": "Our DFT code, r²SCAN+D4 single point (8 atoms, 500 k-points, spin-polarised, light settings): 5.6 min on 4 vCPUs (Intel Xeon)"}, {"method": "r²SCAN+rVV10", "program": "our DFT code", "values": {"formation energy": -0.403, "cohesive energy": 5.12}, "volume_above_measured_percent": -3.2, "magnetic_order": "ferromagnetic, undecided", "vCPU_hours": 1.6, "longest_run": "Our DFT code, r²SCAN+rVV10 single point (8 atoms, 500 k-points, spin-polarised, light settings): 2.2 min on 4 vCPUs (Intel Xeon)"}, {"method": "SCAN", "program": "VASP 6.6.1", "values": {"formation energy": -0.418}, "volume_above_measured_percent": -3.5, "magnetic_order": "ferromagnetic, undecided", "notes_on_the_results": {"notes": ["Its formation energy is from bcc V (space group Im-3m, ferromagnetic in SCAN, unlike the real metal) and Ge (space group Fd-3m)."]}}], "hybrid functionals": [{"method": "HSE06", "program": "our DFT code", "values": {"formation energy": -0.453}, "volume_above_measured_percent": -1.7, "magnetic_order": "ferrimagnetic, undecided", "vCPU_hours": 14, "longest_run": "Our DFT code, HSE06 relaxation (16 atoms, 54 k-points, spin-polarised, 4 steps): 17 min on 16 vCPUs (AMD EPYC)", "notes_on_the_results": {"notes": ["Its formation energy is from bcc V (space group Im-3m, ferromagnetic in the lowest state that our search found in HSE06, unlike the real metal; the moments lower it by about 35 meV per atom) and Ge (space group Fd-3m)."]}}, {"method": "HSE06+D3", "program": "our DFT code", "values": {"formation energy": -0.503}, "volume_above_measured_percent": -7.2, "magnetic_order": "ferrimagnetic, undecided", "vCPU_hours": 12, "longest_run": "Our DFT code, HSE06+D3 relaxation (16 atoms, 54 k-points, spin-polarised, 6 steps): 17 min on 16 vCPUs (AMD EPYC)", "notes_on_the_results": {"notes": ["Its formation energy is from bcc V (space group Im-3m, ferromagnetic in the lowest state that our search found in HSE06+D3, unlike the real metal; the moments lower it by about 35 meV per atom) and Ge (space group Fd-3m)."]}}, {"method": "HSEsol", "program": "our DFT code", "values": {"formation energy": -0.469}, "volume_above_measured_percent": -4.7, "magnetic_order": "ferrimagnetic, undecided", "vCPU_hours": 16, "longest_run": "Our DFT code, HSEsol relaxation (16 atoms, 54 k-points, spin-polarised, 6 steps): 23 min on 16 vCPUs (AMD EPYC)", "notes_on_the_results": {"notes": ["Its formation energy is from bcc V (space group Im-3m, ferromagnetic in the lowest state that our search found in HSEsol, unlike the real metal) and Ge (space group Fd-3m)."]}}, {"method": "PBE0", "program": "our DFT code", "values": {"formation energy": -0.464}, "volume_above_measured_percent": -2.4, "magnetic_order": "ferrimagnetic, undecided", "vCPU_hours": 16, "longest_run": "Our DFT code, PBE0 single point (16 atoms, 54 k-points, spin-polarised): 23 min on 16 vCPUs (Intel Xeon)", "notes_on_the_results": {"notes": ["Its formation energy is from bcc V (space group Im-3m, ferromagnetic in the lowest state that our search found in PBE0, unlike the real metal) and Ge (space group Fd-3m)."]}}], "the RPA": [{"method": "RPA", "program": "VASP 6.6.1", "structure_from": "r²SCAN", "magnetic_order_of_its_ground_state": "ferromagnetic, undecided", "uncertainty_of_the_calculation": {"formation energy": 0.03}, "notes": ["The RPA's orbitals, r²SCAN's and not PBEsol's, were chosen here partly because they matched measured energies and volumes slightly better, in tests that may have included this crystal."], "values": {"formation energy": -0.38}}]}, "without_a_value": [{"methods": ["r²SCAN0 in our DFT code"], "why": "It gave no result. The electrons did not reach self-consistency."}, {"methods": ["PBE+U in our DFT code"], "why": "Our set-up doesn't run it: PBE+U's Hubbard U and elements' energies were fitted to oxides, and don't hold in an alloy."}, {"methods": ["r²SCAN-L in VASP"], "why": "It gave no result. The electrons settled in another state when the bands were calculated."}, {"methods": ["AFQMC on cohesion, on r²SCAN in our DFT code"], "why": "Our set-up doesn't run it: As it's set up here, AFQMC walks closed shells at one k-point, so it takes only an insulator without moments, and this crystal isn't one."}, {"methods": ["diffusion Monte Carlo on cohesion, on r²SCAN in our DFT code"], "why": "Our set-up doesn't run it: As it's set up here, diffusion Monte Carlo takes only an insulator without moments, and this crystal isn't one."}], "notes_on_the_results": {"notes_on_several_methods": [{"methods": ["HSE06", "HSE06+D3", "HSEsol", "PBE0"], "note": "Its ground state is ferrimagnetic by opposed spins, unequal in size or number, on sites that are all alike in the starting structure."}]}}